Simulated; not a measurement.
{"formula": "K4Al2Nb11O20F", "space_group": "I4/mmm", "property": "spin–orbit splittings at the band edges", "method": {"name": "r²SCAN with spin–orbit coupling", "program": "dft", "known_error": "In our tests on 11 semiconductors with no atom heavier than tellurium, r²SCAN's split-off energies were typically 5% under the measured ones (in Carrier and Wei, arXiv:cond-mat/0403409), while its gaps are usually too narrow, and its spin splittings have had only one test against measurement (Sakano et al., arXiv:1205.3005)."}, "notes": ["The bands, and so the gap, were made self-consistent with spin–orbit coupling, with no atom moved.", "The crystal has an inversion, which with time reversal keeps every level twofold, so no band's spins are split.", "Coordinates of k are in the reciprocal axes of the conventional cell."], "values": {"r²SCAN_gap_without_the_coupling_eV": 0.74, "r²SCAN_gap_with_the_coupling_eV": 0.74, "valence_top_at": "near k = (0.42, 0, 0)", "conduction_bottom_at": "zone-boundary point k = (0.5, 0.5, 0)", "valence_spin_splitting_meV": 0, "valence_spin_splitting_coefficient_α_eV_Å": 0, "conduction_spin_splitting_meV": 0, "conduction_spin_splitting_coefficient_α_eV_Å": 0}, "structure": {"cell": {"a": 8.799, "c": 12.672}, "sites": [["K", "8i", 0.3082, 0, 0], ["Al", "4d", 0, 0.5, 0.25], ["Nb", "2b", 0, 0, 0.5], ["Nb", "4e", 0, 0, 0.1844], ["Nb", "16m", 0.1616, 0.1616, 0.3377], ["O", "8h", 0.3299, 0.3299, 0], ["O", "16m", 0.1655, 0.1655, 0.1748], ["O", "16n", 0, 0.339, 0.3342], ["F", "2a", 0, 0, 0]], "relaxed_in": "r²SCAN", "starting_structure": "a calculated one from the Materials Project"}, "ground_state": {"method": "r²SCAN", "program": "dft", "energy_above_hull_meV_per_atom": 0, "magnetic_order": "none"}, "notes_on_the_results": {"notes": ["Without the coupling, neither edge is a threefold level that lies clear of the other bands, so no split-off energy is given.", "The remaining notes are on the crystal's structure and ground state.", "At its size, the gap in r²SCAN is typically 20 to 40% too narrow, by our tests, and can be under half the real one."]}, "run_times": {"this_property": ["r²SCAN+SOC single point with band energies (38 atoms, 3×3×3 k-mesh, with a search for the band edges over many further k-points): 30 s on 16 vCPUs (AMD EPYC)."]}}